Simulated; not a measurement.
{"series": "AlH2F* → AlHF* + H*, on the clean faces of conductors", "what_changes": "the face", "about": "These values are gathered from the members' own records, and the series may have further members that aren't given here. A pair of members is compared in the methods that have both. The methods disagree on it if two put it in opposite orders, each by more than any stated margin, and it's otherwise too close to tell if one is within that margin. Signs are counted likewise. A percentage is null where the mean size is within the margin. Agreement between methods doesn't show that they're right.", "quantities": [{"quantity": "the reaction's energy, in eV", "methods_and_checks": ["Plane-wave PAW DFT. rev-vdW-DF2 made the structures and vibrations, from starts that learned potentials proposed, and r²SCAN+rVV10, optB88-vdW and RPBE are single points on those structures. optB88-vdW is close kin to rev-vdW-DF2, so their agreement shows little, and RPBE has no dispersion, so it binds large fragments too weakly. A star marks what is adsorbed. Each fragment is alone in its cell on a clean face, where a film that grows is crowded and rough. Energies are electronic, with no zero-point energy unless they say so. Against 9 binding energies of H, O and small molecules on Ru, Rh and Ir, derived from measurements, the mean absolute error was 0.33 eV (29% of the mean size) in rev-vdW-DF2, 0.49 (43%) in r²SCAN+rVV10, 0.33 (29%) in optB88-vdW and 0.29 (25%) in RPBE. In rev-vdW-DF2, all of them were too strong. RPBE's error is mostly that of NH₃ and two alkanes, which it binds too weakly or not at all. In rev-vdW-DF2, 7 differences between them of over 0.2 eV (0.61 on average) were 25% off, and 100% had the right sign. So rev-vdW-DF2 missed our pass mark (0.2 eV and 25%, with differences under 50% off and 85% right in sign). Trends between faces are barely tested. No measured case had a halogen, a precursor or a large ligand, or was on Mo or a compound. In all 26 whole reactions that were checked against tabulated enthalpies (of metal halides, carbonyls and RuO₄), all four methods put the way from the gaseous precursor to the film too far uphill, by a mean 1.6 to 1.9 eV a molecule (47% to 57% of the mean size). Their spread doesn't show this error, and how it's shared among the steps is unknown."], "members": [{"member": "Al₃Ta(110)", "rev-vdW-DF2": 0.66, "r²SCAN+rVV10": 0.72, "optB88-vdW": 0.68, "RPBE": 0.66}, {"member": "Al₃Ti(110)", "rev-vdW-DF2": 0.03, "r²SCAN+rVV10": 0.04, "optB88-vdW": 0.07, "RPBE": 0.11}, {"member": "CoAl(110)", "rev-vdW-DF2": -0.2, "r²SCAN+rVV10": -0.17, "optB88-vdW": -0.19, "RPBE": -0.19}, {"member": "D0₂₃-ZrAl₃(110)", "rev-vdW-DF2": 0.12, "r²SCAN+rVV10": 0.16, "optB88-vdW": 0.15, "RPBE": 0.12}, {"member": "IrAl(110)", "note": "AlH2F* is 1.47 eV higher in rev-vdW-DF2 in the lowest pose found with no bond past the usual limit. AlHF* is 0.62 eV higher in rev-vdW-DF2 in the lowest pose found with no bond past the usual limit.", "rev-vdW-DF2": -0.25, "r²SCAN+rVV10": -0.21, "optB88-vdW": -0.26, "RPBE": -0.25}, {"member": "Mo(110)", "rev-vdW-DF2": -0.12, "r²SCAN+rVV10": -0.12, "optB88-vdW": -0.09, "RPBE": -0.11}, {"member": "NiAl(100)", "rev-vdW-DF2": -0.12, "r²SCAN+rVV10": -0.09, "optB88-vdW": -0.14, "RPBE": -0.17}, {"member": "NiAl(110)", "rev-vdW-DF2": -0.11, "r²SCAN+rVV10": -0.22, "optB88-vdW": 0.01, "RPBE": -0.22}, {"member": "Ni₂Al₃(10-11)", "rev-vdW-DF2": 0.09, "r²SCAN+rVV10": 0.09, "optB88-vdW": 0.14, "RPBE": -0.08}, {"member": "Rh(111)", "note": "AlH2F* is 1.18 eV higher in rev-vdW-DF2 in the lowest pose found with no bond past the usual limit. AlHF* is 1.21 eV higher in rev-vdW-DF2 in the lowest pose found with no bond past the usual limit.", "rev-vdW-DF2": -0.07, "r²SCAN+rVV10": -0.03, "optB88-vdW": -0.04, "RPBE": -0.04}, {"member": "RhAl(110)", "note": "AlHF* is 0.53 eV higher in rev-vdW-DF2 in the lowest pose found with no bond past the usual limit.", "rev-vdW-DF2": -0.17, "r²SCAN+rVV10": -0.14, "optB88-vdW": -0.16, "RPBE": -0.14}, {"member": "Ru(0001)", "rev-vdW-DF2": -0.05, "r²SCAN+rVV10": -0.02, "optB88-vdW": -0.02, "RPBE": -0.03}, {"member": "RuAl(100)", "rev-vdW-DF2": 0.52, "r²SCAN+rVV10": 0.84, "optB88-vdW": 0.49, "RPBE": 0.46}, {"member": "RuAl(110)", "rev-vdW-DF2": 0.04, "r²SCAN+rVV10": 0.03, "optB88-vdW": 0.05, "RPBE": 0.07}, {"member": "W(110)", "rev-vdW-DF2": -0.16, "r²SCAN+rVV10": -0.21, "optB88-vdW": -0.13, "RPBE": -0.17}, {"member": "γ-TiAl(110)", "note": "AlH2F* is 0.12 eV higher in rev-vdW-DF2 in the lowest pose found with no bond past the usual limit.", "rev-vdW-DF2": -0.36, "r²SCAN+rVV10": -0.4, "optB88-vdW": -0.36, "RPBE": -0.31}], "agreement": {"margin": 0.05, "all methods but RPBE": {"on_each_member's_sign": {"agree": 11, "disagree": 0, "too_close_to_tell": 5}, "on_each_pair's_order": {"agree": 90, "disagree": 4, "too_close_to_tell": 26}}, "all methods": {"on_each_member's_sign": {"agree": 10, "disagree": 1, "too_close_to_tell": 5}, "on_each_pair's_order": {"agree": 85, "disagree": 6, "too_close_to_tell": 29}}, "r²SCAN+rVV10 against rev-vdW-DF2": {"on_each_member's_sign": {"agree": 12, "disagree": 0, "too_close_to_tell": 4}, "on_each_pair's_order": {"agree": 93, "disagree": 2, "too_close_to_tell": 25}, "mean_difference": 0.0262, "mean_absolute_difference_as_percent_of_the_mean_size": 27.4, "mean_absolute_difference_in_changes_between_members_as_percent_of_their_mean_size": 28.9}, "optB88-vdW against rev-vdW-DF2": {"on_each_member's_sign": {"agree": 11, "disagree": 0, "too_close_to_tell": 5}, "on_each_pair's_order": {"agree": 98, "disagree": 0, "too_close_to_tell": 22}, "mean_difference": 0.0219, "mean_absolute_difference_as_percent_of_the_mean_size": 15.3, "mean_absolute_difference_in_changes_between_members_as_percent_of_their_mean_size": 12.8}, "RPBE against rev-vdW-DF2": {"on_each_member's_sign": {"agree": 11, "disagree": 1, "too_close_to_tell": 4}, "on_each_pair's_order": {"agree": 91, "disagree": 2, "too_close_to_tell": 27}, "mean_difference": -0.00875, "mean_absolute_difference_as_percent_of_the_mean_size": 21.5, "mean_absolute_difference_in_changes_between_members_as_percent_of_their_mean_size": 23.7}}}, {"quantity": "the barrier, as the rise from the reactants to the highest of them, the top and the products, in eV", "methods_and_checks": ["Plane-wave PAW DFT. rev-vdW-DF2 made the structures and vibrations, from starts that learned potentials proposed, and r²SCAN+rVV10, optB88-vdW and RPBE are single points on those structures. optB88-vdW is close kin to rev-vdW-DF2, so their agreement shows little, and RPBE has no dispersion, so it binds large fragments too weakly. A star marks what is adsorbed. Each fragment is alone in its cell on a clean face, where a film that grows is crowded and rough. Energies are electronic, with no zero-point energy unless they say so. Against 15 barriers of small molecules on Ru, Rh, Ir and NiAl, derived from measurements (three are those of functionals that match molecular beams, one of them RPBE), the mean absolute error was 0.41 eV (46% of the mean size) in rev-vdW-DF2, 0.50 (55%) in r²SCAN+rVV10, 0.35 (39%) in optB88-vdW and 0.16 (18%) in RPBE. On average rev-vdW-DF2 put the 7 from the gas 0.56 eV (77%) too low, the 5 splittings on the surface 0.29 eV (31%) too low and the 3 recombinations 0.28 eV (22%) too high. In rev-vdW-DF2, 29 differences between them of over 0.2 eV (0.87 on average) were 58% off, and 86% had the right sign. So rev-vdW-DF2 missed our pass mark (0.2 eV and 25%, with differences under 50% off and 85% right in sign). RPBE met it. Trends between faces are barely tested. No measured case had a halogen, a precursor or a large ligand, or was on Mo or a silicide. In all 26 whole reactions that were checked against tabulated enthalpies (of metal halides, carbonyls and RuO₄), all four methods put the way from the gaseous precursor to the film too far uphill, by a mean 1.6 to 1.9 eV a molecule (47% to 57% of the mean size). Their spread doesn't show this error, and how it's shared among the steps is unknown."], "members": [{"member": "Al₃Ta(110)", "note": "The minimum just after the top lies 0.21 eV below the products apart, so the way back from there is that much higher.", "rev-vdW-DF2": 0.66, "r²SCAN+rVV10": 0.72, "optB88-vdW": 0.68, "RPBE": 0.66}, {"member": "Al₃Ti(110)", "r²SCAN+rVV10": 0.42, "optB88-vdW": 0.41}, {"member": "CoAl(110)", "rev-vdW-DF2": 0.01, "r²SCAN+rVV10": 0.02, "optB88-vdW": 0.01, "RPBE": 0.01}, {"member": "D0₂₃-ZrAl₃(110)", "rev-vdW-DF2": 0.27, "r²SCAN+rVV10": 0.32, "optB88-vdW": 0.28, "RPBE": 0.27}, {"member": "IrAl(110)", "note": "The Al–H distance is already 2.08 Å in the minimum before this saddle, as such a bond is stretched in the reactant too. AlH2F* is 1.47 eV higher in rev-vdW-DF2 in the lowest pose found with no bond past the usual limit. AlHF* is 0.62 eV higher in rev-vdW-DF2 in the lowest pose found with no bond past the usual limit.", "rev-vdW-DF2": 0.11, "r²SCAN+rVV10": 0.13, "optB88-vdW": 0.12, "RPBE": 0.11}, {"member": "Mo(110)", "rev-vdW-DF2": 0.02, "r²SCAN+rVV10": 0.01, "optB88-vdW": 0.03, "RPBE": 0.02}, {"member": "NiAl(100)", "rev-vdW-DF2": 0.41, "r²SCAN+rVV10": 0.5, "optB88-vdW": 0.4}, {"member": "NiAl(110)", "rev-vdW-DF2": 0.09, "r²SCAN+rVV10": 0.08, "optB88-vdW": 0.11, "RPBE": 0.09}, {"member": "Ni₂Al₃(10-11)", "rev-vdW-DF2": 0.4, "r²SCAN+rVV10": 0.48, "optB88-vdW": 0.4, "RPBE": 0.41}, {"member": "Rh(111)", "note": "The Al–H distance is already 2.05 Å in the minimum before this saddle, as such a bond is stretched in the reactant too. AlH2F* is 1.18 eV higher in rev-vdW-DF2 in the lowest pose found with no bond past the usual limit. AlHF* is 1.21 eV higher in rev-vdW-DF2 in the lowest pose found with no bond past the usual limit.", "rev-vdW-DF2": 0.03, "r²SCAN+rVV10": 0.04, "optB88-vdW": 0.04, "RPBE": 0.04}, {"member": "RhAl(110)", "note": "AlHF* is 0.53 eV higher in rev-vdW-DF2 in the lowest pose found with no bond past the usual limit.", "rev-vdW-DF2": 0.02, "r²SCAN+rVV10": 0.02, "optB88-vdW": 0.02, "RPBE": 0.02}, {"member": "Ru(0001)", "rev-vdW-DF2": 0.06, "r²SCAN+rVV10": 0.08, "optB88-vdW": 0.08, "RPBE": 0.07}, {"member": "RuAl(100)", "rev-vdW-DF2": 1.08, "r²SCAN+rVV10": 1.3, "optB88-vdW": 1.05, "RPBE": 1.02}, {"member": "RuAl(110)", "rev-vdW-DF2": 0.04, "r²SCAN+rVV10": 0.04, "optB88-vdW": 0.05, "RPBE": 0.07}, {"member": "W(110)", "note": "On the lowest proposed path DFT found no saddle, and its start relaxed straight to the products.", "rev-vdW-DF2": 0.0, "r²SCAN+rVV10": 0.0, "optB88-vdW": 0.04, "RPBE": 0.02}, {"member": "γ-TiAl(110)", "note": "AlH2F* is 0.12 eV higher in rev-vdW-DF2 in the lowest pose found with no bond past the usual limit.", "rev-vdW-DF2": 0.16, "r²SCAN+rVV10": 0.16, "optB88-vdW": 0.18, "RPBE": 0.16}]}]}